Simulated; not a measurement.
{"property": "core-level binding energies and their shifts (XPS)", "surface": "Mo(110), with half a layer of O in threefold hollows (2×1)", "species": "AlCl3 (aluminium trichloride), after a reaction on the surface. It is split into AlCl2 (bonded to the surface's O) and Cl (bonded to the surface's Mo). Within the adsorbate 1 Al–Cl bond opened.", "structure_from": "r²SCAN+rVV10 in our DFT code relaxed it, after a search with a learned potential. That search was for the whole adsorbate and met this product on the way, so other products may lie lower, and the barrier to it wasn't calculated. In that functional it lies at -2.97 eV from the clean slab and the free adsorbate.", "series": ["Core levels of the products of the adsorption of the methylaluminium chlorides on Mo(110), with half a layer of O in threefold hollows (2×1), changing the number of Cl", "Core levels of the products of the adsorption of compounds of Al on Mo(110), with half a layer of O in threefold hollows (2×1), changing the ligands", "Core levels of the products of the adsorption of AlCl3 on metals with adsorbed O, changing the metal, with its usual cover of O", "Core levels of the products of the adsorption of AlCl3 on the metals, nitrides and oxides that meet in selective deposition, changing the surface"], "slab": "The slab was cut from the bulk crystal, with 4 atomic layers. The lowest 2 are held at the bulk's places. Here its cell has 64 Mo, 8 O, Al and 3 Cl in all, on 1.12 nm², which makes 0.89 of the added species per nm². The pattern of O is borrowed from W(110).", "definition": "A binding energy is the energy that takes one electron out of that atom's core shell, with the other electrons relaxed and the nuclei held, as in the main line of an X-ray photoelectron spectrum (XPS). It counts from the Fermi level. For a shift from a gas, the clean face's work function is added. A shift is this line less the other, so that a positive one is a higher binding energy. Its initial-state part is the change in the depth of the shell's Kohn–Sham level without a hole, and its final-state part is the rest, which is negative where the hole is better screened. Satellites, multiplets and vibrations are left out.", "method": "Plane-wave PAW DFT in VASP 6.6.1, in r²SCAN, RPBE and PBEsol, all on that one structure, with a cutoff of 450 eV, real-space projectors, Gaussian smearing of 0.15 eV, a Γ-centred 3×3 mesh, and the Coulomb kernel cut off across the vacuum. The PAW files are Mo_sv, O, Al_GW and Cl_GW. Each energy is the difference of two self-consistent total energies, with and without the hole (ΔSCF). The hole is spherical and has no spin, and the rest of the core is frozen. The runs have no spin. The electron goes to the Fermi level. Our own classical correction, for a charge and its mirror image with the calculated dipole, takes out the repulsion of the hole's periodic images. Charges are Bader's, from critic2, and count the hole's own. They're only a rough guide to a shift, since a hole makes its atom's basin swell, and the border between two atoms of one element moves easily. So a species' gain of Bader electrons overstates what the hole draws from the slab, most of all where its atom is bonded to the surface. A bond here is a distance within about 0.4 Å of the sum of two covalent radii.", "scale": "The calculation gives only differences, so each functional is made to match one measured line of each element, which no shift depends on: Al 2p3/2 at 72.7 eV from the Fermi level in aluminium (as given by Preobrajenski et al., 2021); Cl 2p3/2 at 207.39 eV in HCl gas (as given by Beach, 1985); Mo 3d5/2 at 227.9 eV from the Fermi level in molybdenum (as given by the X-Ray Data Booklet); O 1s at 539.9 eV in H2O gas (as given by Ozaki et al., 2016).", "known_errors": "Our lab check was on faces of metals, clean and with atoms or small molecules. r²SCAN missed 19 measured shifts of the substrate's own top atoms by 0.07 eV on average, or 20% of their mean size (RPBE by 0.06 eV and PBEsol by 0.06 eV), and by 0.1 at most, and had the right sign in 15 of the 15 of 0.2 eV or more. It missed 34 binding energies by 0.20 eV on average, or 0.05% (RPBE by 0.26 eV and PBEsol by 0.27 eV), and by 0.7 at most. In a change of those from one species or surface to another it missed by 0.29 eV, or 23% of the changes' mean size. That met our own marks. It had no case like this one, with such a species on this sort of substrate, so these values' errors may be larger. The scale of Al is set in a metallic crystal, and carries over to other materials less well. On such scales r²SCAN's binding energies of gases were off from measurements by -0.1 to +0.1 eV for Sn, -1.2 to -0.3 eV for Ti, -1.1 to -0.3 eV for Cr, +0.3 to +0.4 eV for Fe and +0.2 to +0.9 eV for Co (at most 0.3%), and no other element was tested. A distance between such a line and another element's has that error too, and shifts between like compounds should be surer. On the molecules by which we chose the PAW files, r²SCAN's shifts differed on average from those of all-electron PySCF, whose whole core relaxes, by 0.15 eV for Al (6%; 6 molecules; 0.09 eV in the final-state part alone), 0.09 eV for Cl (3%; 7 molecules; 0.03 eV in the final-state part alone), 0.17 eV for Mo (3%; 4 molecules; 0.04 eV in the final-state part alone) and 0.03 eV for O (2%; 8 molecules; 0.05 eV in the final-state part alone). In tests on Al, Cu or Ru, a line moved by 0.02 eV on average and 0.07 at most with the holes twice as far apart, at the same coverage (6 holes, in PBEsol); by 0.01 eV on average and 0.02 at most with a finer k-mesh (6 holes, in PBEsol); by 0.04 eV on average and 0.14 at most with a cutoff of 600 eV and exact projectors (6 holes, in r²SCAN). At the top of a tall species the holes' distance moved one by 0.11 eV. No thicker slab of a metal was tested. No shift of a surface species from a free molecule was checked against measurements, and such a one also has the error of the face's vacuum level. The lines are for this coverage, and include the field of the species in the other cells. In three PBEsol tests outside metals, a quarter of the coverage moved a line by 0.14 to 0.37 eV, or 14 to 27% of the species' change to the vacuum level. A line also depends on its structure: bonds 0.02 Å shorter moved one molecule's Hf 4f by 0.22 eV.", "substrate": {"about": "Its own lines are of a hole in a supercell of 64 atoms of the bulk crystal, at the slab's calculated lattice. The scales' crystals have lattices of their own, so even a pure metal's line can differ a little from the one that sets its scale.", "binding_energy_eV": {"Mo 3d5/2": {"r²SCAN": 227.9, "RPBE": 227.9, "PBEsol": 227.9}}, "clean_face's_work_function_eV": {"r²SCAN": 5.09, "RPBE": 4.9, "PBEsol": 5.16}, "work_function_with_the_species_in_r²SCAN_eV": 5.44}, "lines": [{"line": "Al 2p3/2", "atom": "Al1", "which_is": "Al in AlCl2, bonded to 2 Cl, and to 2 O of the surface", "atoms_like_it_with_itself": 1, "bond_lengths_ang": {"Cl": [2.08, 2.12], "surface O": [1.81, 1.82]}, "height_over_the_clean_face's_outermost_heavy_atom_ang": 1.4, "binding_energy_eV": {"r²SCAN": 74.7, "RPBE": 74.62, "PBEsol": 74.48}, "shifts": [{"from": "free AlCl3's Al bonded to 3 Cl", "eV": {"r²SCAN": -2.85, "RPBE": -2.87, "PBEsol": -2.77}, "initial-state_part_in_r²SCAN_eV": -0.79, "final-state_part_in_r²SCAN_eV": -2.06}], "in_r²SCAN": {"bader_charge_without_and_with_the_hole_e": [2.43, 2.7], "species'_gain_of_bader_electrons_with_the_hole": 0.46, "correction_for_the_hole's_images_already_included_eV": -0.06}}, {"line": "Cl 2p3/2", "atom": "Cl2", "which_is": "Cl, bonded to 3 Mo of the surface", "atoms_like_it_with_itself": 1, "bond_lengths_ang": {"surface Mo": [2.47, 2.54, 2.64]}, "height_over_the_clean_face's_outermost_heavy_atom_ang": 0.8, "binding_energy_eV": {"r²SCAN": 198.98, "RPBE": 199.04, "PBEsol": 199.09}, "shifts": [{"from": "free AlCl3's Cl bonded to Al", "eV": {"r²SCAN": -2.36, "RPBE": -2.4, "PBEsol": -2.19}, "initial-state_part_in_r²SCAN_eV": 0.97, "final-state_part_in_r²SCAN_eV": -3.33}], "in_r²SCAN": {"bader_charge_without_and_with_the_hole_e": [-0.53, -0.03], "species'_gain_of_bader_electrons_with_the_hole": 0.51, "correction_for_the_hole's_images_already_included_eV": -0.01}}, {"line": "Cl 2p3/2", "atom": "Cl3", "which_is": "Cl in AlCl2, bonded to Al", "atoms_like_it_with_itself": 1, "bond_lengths_ang": {"Al": [2.08]}, "height_over_the_clean_face's_outermost_heavy_atom_ang": 2.9, "binding_energy_eV": {"r²SCAN": 199.16, "RPBE": 199.22, "PBEsol": 199.16}, "shifts": [{"from": "free AlCl3's Cl bonded to Al", "eV": {"r²SCAN": -2.18, "RPBE": -2.22, "PBEsol": -2.13}, "initial-state_part_in_r²SCAN_eV": -0.56, "final-state_part_in_r²SCAN_eV": -1.62}], "in_r²SCAN": {"bader_charge_without_and_with_the_hole_e": [-0.8, 0.01], "species'_gain_of_bader_electrons_with_the_hole": 0.29, "correction_for_the_hole's_images_already_included_eV": -0.23}}, {"line": "Cl 2p3/2", "atom": "Cl4", "which_is": "Cl in AlCl2, bonded to Al", "atoms_like_it_with_itself": 1, "bond_lengths_ang": {"Al": [2.12]}, "height_over_the_clean_face's_outermost_heavy_atom_ang": 2.0, "binding_energy_eV": {"r²SCAN": 198.97, "RPBE": 199.01, "PBEsol": 198.96}, "shifts": [{"from": "free AlCl3's Cl bonded to Al", "eV": {"r²SCAN": -2.36, "RPBE": -2.43, "PBEsol": -2.33}, "initial-state_part_in_r²SCAN_eV": -0.17, "final-state_part_in_r²SCAN_eV": -2.19}], "in_r²SCAN": {"bader_charge_without_and_with_the_hole_e": [-0.79, -0.03], "species'_gain_of_bader_electrons_with_the_hole": 0.27, "correction_for_the_hole's_images_already_included_eV": -0.11}}, {"line": "Mo 3d5/2", "atom": "Mo5", "which_is": "surface Mo bonded to 2 O and 10 Mo, and to Cl of the species", "atoms_like_it_with_itself": 1, "bond_lengths_ang": {"O": [2.04, 2.2], "Mo": "2.69 to 3.19", "species Cl": [2.54]}, "height_over_the_clean_face's_outermost_heavy_atom_ang": -1.0, "binding_energy_eV": {"r²SCAN": 228.36, "RPBE": 228.32, "PBEsol": 228.32}, "shifts": [{"from": "the substrate's own line", "eV": {"r²SCAN": 0.47, "RPBE": 0.42, "PBEsol": 0.43}, "initial-state_part_in_r²SCAN_eV": 0.62, "final-state_part_in_r²SCAN_eV": -0.15}], "in_r²SCAN": {"bader_charge_without_and_with_the_hole_e": [0.69, 0.24], "correction_for_the_hole's_images_already_included_eV": 0.0}}, {"line": "O 1s", "atom": "O6", "which_is": "surface O bonded to 3 Mo, and to Al of the species", "atoms_like_it_with_itself": 2, "bond_lengths_ang": {"Mo": [2.1, 2.18, 2.2], "species Al": [1.81]}, "height_over_the_clean_face's_outermost_heavy_atom_ang": 0.2, "binding_energy_eV": {"r²SCAN": 530.95, "RPBE": 530.96, "PBEsol": 531.18}, "in_r²SCAN": {"bader_charge_without_and_with_the_hole_e": [-1.35, -0.87], "range_of_the_like_atoms'_initial-state_shifts_from_this_one_eV": [0.0, 0.11], "correction_for_the_hole's_images_already_included_eV": -0.01}}, {"line": "Mo 3d5/2", "atom": "Mo7", "which_is": "surface Mo bonded to O and 10 Mo, and to Cl of the species", "atoms_like_it_with_itself": 2, "bond_lengths_ang": {"O": [2.07], "Mo": "2.61 to 3.23", "species Cl": [2.64]}, "height_over_the_clean_face's_outermost_heavy_atom_ang": -1.1, "binding_energy_eV": {"r²SCAN": 228.12, "RPBE": 228.08, "PBEsol": 228.08}, "shifts": [{"from": "the substrate's own line", "eV": {"r²SCAN": 0.23, "RPBE": 0.18, "PBEsol": 0.18}, "initial-state_part_in_r²SCAN_eV": 0.38, "final-state_part_in_r²SCAN_eV": -0.15}], "in_r²SCAN": {"bader_charge_without_and_with_the_hole_e": [0.5, 0.05], "range_of_the_like_atoms'_initial-state_shifts_from_this_one_eV": [0.0, 0.06], "correction_for_the_hole's_images_already_included_eV": 0.0}}], "agreement_of_the_functionals": {"shifts_whose_sign_they_agree_on": 6, "shifts_whose_sign_they_disagree_on": 0, "their_mean_span": "0.10 eV, or 6% of the shifts' mean size"}, "clean_face's_top_atoms'_binding_energies_in_r²SCAN_eV": ["O bonded to 3 Mo, 0.0 Å deep: 530.12", "Mo bonded to 2 O and 10 Mo, 1.1 Å deep: 228.29", "Mo bonded to O and 10 Mo, 1.2 Å deep: 228.05", "Mo bonded to 14 Mo, 3.4 Å deep: 228.01"], "structure": {"about": "In Å, with z along the outward normal. The atoms with lines are numbered, and the rest of the species and the slab's nearest atoms follow.", "cell_ang": [[10.891, 0.0, 0.0], [-3.63, 10.268, 0.0], [0.0, 0.0, 21.0]], "atoms": ["Al1 0.00 0.00 0.00", "Cl2 1.61 3.96 -0.61", "Cl3 1.45 0.48 1.42", "Cl4 -1.91 -0.74 0.56", "Mo5 0.18 3.05 -2.49", "O6 -0.25 1.29 -1.25", "Mo7 1.85 5.71 -2.57", "O 0.62 -1.12 -1.29", "O -1.28 4.01 -1.44", "O 3.36 6.56 -1.44", "Mo 1.12 0.50 -2.62", "Mo -1.75 0.61 -2.67", "Mo 2.86 3.07 -2.55", "Mo -0.76 5.63 -2.57", "Mo 0.98 8.23 -2.62", "Mo 1.09 4.36 -4.79", "Mo 2.91 6.93 -4.77", "Mo -0.73 1.78 -4.79", "Mo -2.62 3.15 -2.65", "O 4.35 3.97 -1.43", "Mo 4.75 5.59 -2.57", "Mo 0.17 6.93 -4.82", "Mo 3.85 8.15 -2.57", "Mo -1.62 4.35 -4.77", "Mo 1.99 1.81 -4.81", "Mo 3.81 4.36 -4.74", "Mo 6.42 8.28 -2.62", "O 2.39 9.09 -1.47"]}, "run_times": ["the ground state of a slab in VASP, in PBEsol and then RPBE and then r²SCAN (76 atoms): 4,505 s on 16 vCPUs (Intel Xeon).", "a core hole of a slab in VASP, in PBEsol and then RPBE and then r²SCAN, 7 runs (76 atoms): 1,876 to 5,687 s each on 16 vCPUs (AMD EPYC)."]}